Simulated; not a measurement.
{"formula": "Sc2Pt2Al", "space_group": "C2/c", "property": "optical response and colour of a metal", "method": {"name": "r²SCAN", "program": "dft", "known_error": "In our tests on 21 metals, its reflectance near 633 nm missed the measured one by 4 percentage points in the median, but by 19 to 28 in copper, TiN and AuAl₂, and in an earlier test by 38 in VN."}, "notes": ["The spectrum is that of independent particles, without local fields or spin–orbit coupling. The free electrons' damping isn't calculated, but taken as 0.1 eV. The transitions between bands are smeared by 0.1 eV, and their lifetimes, which would smooth peaks and dips, are left out.", "A reflectance is a flat surface's at normal incidence, and the colour is that of its mirror reflection in daylight. They and ε are means over polarisations. The film is free-standing and has that mean ε, and the sunlight is AM1.5G. The sphere is far smaller than the wavelength, and a value for a range is a mean over photon energy. The dip is the lowest clear local minimum from 390 to 750 nm, and its place is only rough.", "The lowest plasmon is taken as the first energy at which ε₁ rises through zero with an ε₂ under 2, or under 5 if that zero is sharp. The strongest peak of energy loss can lie far higher. Over 8 eV ε₁ often grazes zero, so the plasmon can be many eV wide, and another zero could have counted. Its energy hasn't been tested against measurement."], "structure": {"cell": {"a": 9.597, "b": 5.202, "c": 7.576, "beta": 104.94}, "sites": [["Sc", "8f", 0.1514, 0.1531, 0.151], ["Pt", "8f", 0.1293, 0.362, 0.5018], ["Al", "4e", 0, 0.6675, 0.25]], "relaxed_in": "r²SCAN", "starting_structure": "a calculated one from the Alexandria database"}, "values": {"unscreened_plasma_energy_of_free_electrons_eV": 3.14, "least_unscreened_plasma_energy_over_polarisations_eV": 2.25, "polarisation_of_plasmon_and_onset": "in the direction in which the crystal conducts best", "lowest_plasmon_eV": 12.27, "interband_onset_eV": null, "reflectance_percent": {"450 nm": 42, "550 nm": 47, "633 nm": 54, "650 nm": 55}, "permittivity_at_633_nm": {"ε1": -1.5, "ε2": 15}, "dip_in_reflectance": {"wavelength_nm": 390, "reflectance_percent": 40}, "interband_ε2": {"0.5 eV": 84, "0.75 eV": 48, "1 eV": 33, "1.25 eV": 24, "1.5 eV": 19, "2 eV": 15, "3 eV": 11, "5 eV": 9.1}, "plasmonic_quality_−ε1/ε2_at_633_nm": 0.1, "colour_CIELAB": {"L*": 75, "a*": 3, "b*": 6, "C*": 7}, "sunlight_absorbed_by_an_opaque_piece_percent": 44, "daylight_through_a_10_nm_film_percent": 32, "width_of_hyperbolic_range_eV": 0.0, "absorption_of_a_small_sphere_in_water_um2_per_um3": {"400 to 700 nm": 19, "700 to 1350 nm": 5.9}, "mean_interband_ε2_from_800_to_2500_nm": 38}, "ground_state": {"method": "r²SCAN", "program": "dft", "energy_above_hull_meV_per_atom": 81, "magnetic_order": "none"}, "notes_on_the_results": {"notes": ["The free electrons' plasma energy is 3.14 eV (3.9 nearly perpendicular to the ab plane, 3.1 along b and 2.2 at 6° from a). The plasmon is given for light polarised in the direction in which the crystal conducts best. That polarisation's ε₁ first rises through zero at 2.83 eV, but with an ε₂ of 8.6 that is too damped to count as a plasmon. The lowest zero that is sharp, or has little loss, is the plasmon at 12.27 eV.", "For light polarised in the direction in which the crystal conducts best, the ε₂ of the transitions between bands is already over 1 at 0.3 eV, the lowest energy that is looked at, so no onset is given. A clear window, in which it stays under 1 just above the plasmon, is looked for only where the plasmon lies under 5 eV.", "At 633 nm, by axis, ε is −5.9 + 11i nearly perpendicular to the ab plane, −3.2 + 15i along b and 4.6 + 20i at 5° from a. Depending on the polarisation, the reflectance runs from 51 to 58%, a contrast of 7 points.", "The absorption of a small sphere of it in water has no strong, clear peak between 0.5 and 5 eV, but rises to 57 μm² per μm³ by 5 eV. The sphere's plasmon needs ε₁ near −3.5 and a small ε₂.", "From 0.85 eV to 3.04 eV, ε₁ is negative for one polarisation and positive for another, and that is the widest of several such stretches. But to count as hyperbolic it has to be larger in size than ε₂ in both, and no such range is 0.05 eV wide. Within that stretch it comes nearest at 1.80 eV, where ε is −7.6 + 13i at 3° from c and 6.2 + 20i nearly perpendicular to the bc plane."]}, "run_times": {"this_property": ["r²SCAN single point with independent-particle optics (10 atoms, 384 k-points, 192-point k-mesh for the optics, 156 bands, k·p interpolation between the k-points): 1.9 min on 16 vCPUs (Intel Xeon)."]}}